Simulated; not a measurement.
{"formula": "B4C", "space_group": "R-3m", "property": "band gap's change with temperature", "method": {"name": "the non-adiabatic theory of Allen, Heine and Cardona, with r²SCAN's electrons and harmonic phonons from displaced atoms in a supercell, and a learned potential's thermal expansion", "program": "VASP 6.6.1, with our DFT code for the Born charges, the electronic permittivity and the expansion's effect on the gap; UPET 0.3.1 for the learned potentials; phonopy 4.13.0 to test the phonons; and our own scripts for the force constants, the longest polar waves, Fröhlich's estimate and the expansion", "known_error": "In our tests on tetrahedral group IV, III–V and II–VI semiconductors, 12 slopes near 300 K were typically 12% off measurement, mostly too gentle, and 15 zero-point shifts 40% off (most against the values in Miglio et al., arXiv:2011.12765), mostly too large in size, but other crystals may err far more: in LiH the method missed nearly all of the gap's measured fall from 0 to 300 K."}, "notes": ["Each shift, and each change of the cell, is from the static crystal, whose atoms are at rest. A band edge's shift is positive upward in energy. The edges' wave vectors are the ground state's, and a real or warm crystal may order its valleys otherwise. Excitons, spin–orbit coupling and the phonons' anharmonicity are left out.", "The thermal expansion is by the quasi-harmonic approximation to first order, in the learned potential PET-OMAD, on a structure that the potential relaxed and DFT didn't. Its strains are put on the cell that is given, and DFT gives their effect on the gap.", "Such potentials' expansions are typically 10 to 20% off measurement, and sometimes far more, and they often err on which axis expands more.", "The phonons were calculated in one supercell, of 135 atoms and with one wave vector for its electrons, and interpolated to a mesh of 14×14×14, with a correction for longer polar waves.", "Fröhlich's binding, αħω, is what the field of the polar phonons alone would give a carrier at its band edge, and is only for comparison. Its mass is the square of the mean of √m over directions and over the edge's bands, a polar phonon's energy from the edge.", "A band edge's k is in the reciprocal vectors of the cell that is given.", "The gap at 300 K is the ground state's gap plus the shift, so it has that gap's error.", "The remaining notes are on the crystal's structure and ground state.", "A real form can lie above another if it is made at high pressure or temperature. DFT can also misrank two forms, as r²SCAN puts rutile above anatase, and hcp Co above bcc.", "The gap in r²SCAN is typically 20 to 30% too narrow, by our tests."], "structure": {"cell": {"a": 5.632, "c": 12.076}, "sites": [["B", "18h", 0.1079, 0.8921, 0.3861], ["B", "18h", 0.166, 0.834, 0.1404], ["C", "3a", 0, 0, 0], ["C", "6c", 0, 0, 0.1098]], "relaxed_in": "r²SCAN", "starting_structure": "a calculated one from the Alexandria database"}, "values": {"slope_at_300_K_meV_per_K": -0.17, "zero_point_shift_meV": -245, "shift_at_300_K_meV": -263, "change_from_0_to_300_K_meV": -18, "band_gap_at_300_K_in_r²SCAN_eV": 1.52, "by_vibrations_at_a_fixed_lattice": {"slope_at_300_K_meV_per_K": -0.17, "zero_point_shift_meV": -249, "shift_at_300_K_meV": -267}, "by_thermal_expansion": {"slope_at_300_K_meV_per_K": 0.0, "zero_point_shift_meV": 4, "shift_at_300_K_meV": 4}, "valence_edge_at_a_fixed_lattice": {"at": "a point near k = (0.33, 0, 0.29)", "slope_at_300_K_meV_per_K": 0.1, "zero_point_shift_meV": 162, "shift_at_300_K_meV": 173}, "conduction_edge_at_a_fixed_lattice": {"at": "a point near k = (0.54, 0, 0.17)", "slope_at_300_K_meV_per_K": -0.07, "zero_point_shift_meV": -87, "shift_at_300_K_meV": -95}, "frohlich_coupling": {"hole": 0.13, "electron": 0.15}, "frohlich_binding_meV": {"hole": 16, "electron": 18}, "frohlich_mass_m_e": {"hole": 0.99, "electron": 1.1}, "mean_electronic_permittivity": 7.8, "mean_static_permittivity": 8.7, "mean_polar_phonon_meV": 123, "mean_phonon_meV": 93, "rms_displacement_along_one_axis_pm": {"B": {"0 K": 4.9, "300 K": 5.5}, "C": {"0 K": 4.8, "300 K": 5.6}}, "volume_change_in_a_learned_potential_percent": {"0 K": 1.4, "300 K": 1.48}, "axes_change_at_300_K_in_a_learned_potential_percent": {"a": 0.44, "c": 0.59}}, "measured": ["Measured: band gap 2.09 eV (optical measurements).", "Measured: band gap 2.09 eV (boron carbide, exact stoichiometry not stated; later revised value).", "Measured: static permittivity 10 (rhombohedral)."], "ground_state": {"method": "r²SCAN", "program": "our DFT code", "energy_above_hull_meV_per_atom": 78, "band_gap_eV": 1.79, "magnetic_order": "none"}, "notes_on_the_results": {"notes": ["A second learned potential, PET-MAD, gives its own expansion, likewise of a structure that it relaxed, which moves the gap by +6 meV at 0 K and +9 meV at 300 K, with a slope of +0.018 meV/K.", "Halving that mesh moves the shifts at 0 and 300 K by 3 and 3 meV, and the slope by 0.00 meV/K.", "In VASP's runs for the vibrations, the gap between the wave vectors of the ground state's edges is 1.80 eV before any shift.", "The remaining notes are on the crystal's structure and ground state.", "The crystal lies 78 meV per atom above another structure of this formula, one from the Materials Project in space group Cm."]}, "run_times": {"this_property": ["Our DFT code, r²SCAN single point, 8 runs (15 atoms): from 7 s (175 k-points) to 8 s (7×7×7 k-mesh) on 4 vCPUs (AMD EPYC), summing to 58 s.", "Our DFT code, r²SCAN DFPT permittivity and Born charges with their ground state (15 atoms, 175 k-points, further k-points of its own for the field's response): 9 s on 16 vCPUs (AMD EPYC).", "The learned potential PET-OMAD, relaxation, and quasi-harmonic phonons in supercells (15-atom unit cell): 1.9 min on 4 vCPUs (AMD EPYC).", "Our DFT code, r²SCAN single point with band energies, 7 runs (15 atoms, 80 k-points, bands at 46 k-points): 6 to 8 s each on 4 vCPUs (AMD EPYC), summing to 49 s.", "The learned potential PET-MAD, relaxation, and quasi-harmonic phonons in supercells (15-atom unit cell): 2.7 min on 4 vCPUs (AMD EPYC).", "Our DFT code, r²SCAN single point with band energies, 2 runs (15 atoms, 80 k-points, bands at 1 k-point): 5 s each on 4 vCPUs (AMD EPYC)."]}}